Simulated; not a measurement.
{"formula": "Sc3HfAg2", "space_group": "P4/mmm", "property": "Bader charges", "method": {"name": "r²SCAN, with Bader's analysis of the density", "program": "our DFT code", "known_error": "In our tests on over 100 crystals, our DFT code's and VASP's mean charges of an element differed by 0.01 e in the median, and by about 0.3 e at most, in perchlorates, where our DFT code's match a calculation with all the electrons."}, "notes": ["Sites are numbered by element in the order of the structure's list, and are given only where an element's atoms differ by 0.05 e or more.", "A Bader charge is not an oxidation state: in a salt it's usually smaller, and in an alloy it also counts how the atoms share the space.", "Our own script averages the atoms' charges, and gives any maximum of the density on a bond between two like atoms of a non-metal or metalloid to those atoms.", "The values leave out spin–orbit coupling."], "caution": "Some of these results are doubtful; see the notes after them.", "values": {"mean_charges_e": null}, "structure": {"cell": {"a": 3.308, "c": 11.51}, "sites": [["Sc", "1a", 0, 0, 0], ["Sc", "2g", 0, 0, 0.3132], ["Hf", "1d", 0.5, 0.5, 0.5], ["Ag", "2h", 0.5, 0.5, 0.1554]], "relaxed_in": "r²SCAN", "starting_structure": "a calculated one from the Alexandria database"}, "ground_state": {"method": "r²SCAN", "program": "our DFT code", "energy_above_hull_meV_per_atom": 38, "magnetic_order": "antiferromagnetic", "kind_of_order_is_decided_in_this_method": false}, "notes_on_the_results": {"notes": ["A run for this analysis departs from the ground state's: a moment differs by 0.22 μB. So one of the two isn't converged, or they are in different states. For that reason its figures, which follow, don't count as the crystal's values.", "Bader charges, in e, as each element's mean: Sc +1.39, Hf −1.12 and Ag −1.52.", "Where an element's atoms differ, their charges by site are: Sc1 +1.55 and Sc2 +1.31.", "The atoms' regions have mean volumes, in Å³, of: Sc 12.8, Hf 32.5 and Ag 27.5.", "The remaining notes are on the crystal's structure and ground state.", "The magnetic order is undecided, since the lowest states are too close to rank with confidence. DFT often gives a metal weak moments that the real one lacks, so this one's may not be real.", "Spin–orbit coupling takes the ground state's largest spin moment from 0.22 to 0.15 μB."]}, "run_times": {"this_property": ["Our DFT code, r²SCAN single point with Bader charges, 2 runs (12 atoms, 384 k-points, spin-polarised): 39 s each on 16 vCPUs (AMD EPYC)."]}}